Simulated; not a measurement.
{"formula": "Ca4BiSbO", "space_group": "I4mm", "property": "infrared spectrum", "method": {"name": "r²SCAN+rVV10, from the harmonic vibrations at Γ and the Born charges, with the response to a field in r²SCAN", "program": "dft", "known_error": "In our tests of r²SCAN on 200 measured infrared and Raman lines of 41 crystals, half of the frequencies were within 1.6% and nine in ten within 7%, soft ones worst, but no intensity was compared with a measurement."}, "notes": ["By symmetry, the optical modes are B1, seen in Raman spectra alone; and 5A1 + 6E, seen in both Raman and infrared spectra.", "Only a few kinds of bond are examined in naming a mode's motion, so it may also stretch others.", "The lines are at their harmonic, transverse frequencies. Stability away from Γ wasn't calculated. Intensities are areas, averaged over directions and for a mole of the formula as it's written. A relative one has the largest as 100, and is null where symmetry forbids the line. Brackets give the direction of the field that is absorbed. Only the main shares of the kinetic energy are given.", "The values leave out spin–orbit coupling.", "The remaining notes are on the crystal's structure and ground state.", "Without spin–orbit coupling, the gap in r²SCAN+rVV10 of a compound of Pb, Bi or Po can be far wider than the real one, as it is in PbTe and Bi₂Te₃.", "With spin–orbit coupling a gap in r²SCAN+rVV10 is usually too narrow, so it needn't be nearer the real one than the gap without."], "structure": {"cell": {"a": 4.687, "c": 16.396}, "sites": [["Ca", "2a", 0, 0, 0], ["Ca", "2a", 0, 0, 0.3306], ["Ca", "4b", 0, 0.5, 0.1594], ["Bi", "2a", 0, 0, 0.8015], ["Sb", "2a", 0, 0, 0.5223], ["O", "2a", 0, 0, 0.1531]], "relaxed_in": "r²SCAN+rVV10", "starting_structure": "a calculated one from the Alexandria database"}, "values": {"infrared_active_lines": 11, "strongest_line_cm-1": 339, "its_intensity_km_per_mol": 1667, "total_intensity_km_per_mol": 3813, "highest_polar_longitudinal_frequency_cm-1": 385, "lines": [{"frequency_cm-1": 72, "symmetry": "E (⊥ c)", "relative_intensity": 0, "raman_active": true, "kinetic_energy": "Bi 45%, Sb 42%"}, {"frequency_cm-1": 95, "symmetry": "A1 (∥ c)", "relative_intensity": 16, "raman_active": true, "kinetic_energy": "Ca 45%, Bi 25%, O 16%"}, {"frequency_cm-1": 117, "symmetry": "A1 (∥ c)", "relative_intensity": 8, "raman_active": true, "kinetic_energy": "Bi 29%, O 24%, Sb 24%"}, {"frequency_cm-1": 131, "symmetry": "E (⊥ c)", "relative_intensity": 46, "raman_active": true, "kinetic_energy": "Ca 61%, Sb 27%"}, {"frequency_cm-1": 146, "symmetry": "E (⊥ c)", "relative_intensity": 0, "raman_active": true, "kinetic_energy": "Ca 93%"}, {"frequency_cm-1": 151, "symmetry": "E (⊥ c)", "relative_intensity": 0, "raman_active": true, "kinetic_energy": "Ca 94%"}, {"frequency_cm-1": 155, "symmetry": "A1 (∥ c)", "relative_intensity": 19, "raman_active": true, "kinetic_energy": "Ca 58%, Sb 34%"}, {"frequency_cm-1": 161, "symmetry": "B1", "relative_intensity": null, "raman_active": true, "kinetic_energy": "Ca 100%"}, {"frequency_cm-1": 184, "symmetry": "A1 (∥ c)", "relative_intensity": 0, "raman_active": true, "kinetic_energy": "Ca 87%"}, {"frequency_cm-1": 249, "symmetry": "E (⊥ c)", "relative_intensity": 17, "raman_active": true, "kinetic_energy": "Ca 94%"}, {"frequency_cm-1": 308, "symmetry": "A1 (∥ c)", "relative_intensity": 22, "raman_active": true, "kinetic_energy": "Ca 55%, O 44%"}, {"frequency_cm-1": 339, "symmetry": "E (⊥ c)", "relative_intensity": 100, "raman_active": true, "kinetic_energy": "O 85%", "motion": "stretches Ca–O"}]}, "ground_state": {"method": "r²SCAN+rVV10", "program": "dft", "energy_above_hull_meV_per_atom": 0, "magnetic_order": "none"}, "notes_on_the_results": {"notes": ["The Born charges, as means over directions and each element's atoms, are 2.28 for Ca, −2.82 for Bi, −3.06 for Sb and −3.25 for O."]}, "run_times": {"this_property": ["r²SCAN+rVV10 finite-difference Γ-point phonons with their ground state (7 atoms, 147 k-points): 57 s on 16 vCPUs (AMD EPYC).", "r²SCAN DFPT permittivity and Born charges with their ground state (7 atoms, 147 k-points, 1,176-point k-mesh for the density and further k-points of its own for the field's response): 87 s on 16 vCPUs (AMD EPYC).", "Together these used 38 vCPU-minutes."]}}